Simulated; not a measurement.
{"material": "amorphous Si₂₀Ge₇Se₇₃", "family": "selector and phase-change alloys", "design": {"base": "Se", "second": "Ge", "second_percent": 7, "third": "Si", "third_percent": 20, "fourth": null, "fourth_percent": 0}, "nominal_atomic_percent": {"Ge": 7.0, "Se": 73.0, "Si": 20.0}, "method": "One cell of this glass, which learned potentials quenched from the melt and DFT then relaxed. One cell's values scatter about the glass's. The melts were cooled under a load, which was chosen to bring six trial glasses near their measured densities. So fast a quench leaves more disorder than a real glass has, and the composition may really crystallise or unmix. VASP then calculated the cells in r²SCAN+rVV10 at one k-point, without spin. A cell counts as relaxed if no force is over 0.15 eV/Å. A learned potential proposes how the ions follow a strain or a field, and directions in which it slides are pinned. That can leave one cell's modulus a fifth too high. The moduli are Voigt's averages, an upper bound. Neighbours are counted within 0.4 Å of the sum of their covalent radii but not across four-membered rings, and their means are over the atoms. The mean bond length averages each kind of bond's median. The formation energy is from the elements' crystals and molecules, whose runs had their own cutoff and k-meshes, with no correction. The electrons' responses are plain r²SCAN's. The spectrum is of independent electrons on a finer mesh, with the empty bands raised by HSE06's shift. Tauc's line is fitted where α is 100,000 to 400,000 per cm. The index is at 1550 nm, from that spectrum alone. The index leaves out the defects' absorption, below the Tauc gap or under 0.25 eV in r²SCAN. A nearly gapless cell's index can be a fifth from the others'.", "check_against_measurements": {"summary": "Against measurements on chalcogenide films and glasses, this method's mean error, and its root-mean-square error in a change, were: density 3% low and 4% (32 cases, and 1 with no value); Young's modulus 14% low and 20% (32 cases); index 7% high and 11% (18 cases); dielectric constant κ 4% high and 24% (8 cases, and 2 with no value); Tauc gap 22% low and 29% (27 cases). Over amorphous materials of all sorts, they were 1% high and 2% for 50 bond lengths, and 1% high and 13% for 53 coordination numbers. Between like materials the Tauc gap did no better than predicting no change. There were too few cases to judge dielectric constant κ. No formation energy or thermal conductivity was compared.", "properties": {"density": {"bar": "met", "least_change_taken_as_resolved": "10%"}, "Young's modulus": {"bar": "missed, with an error in a change of 20%, against a bar of 13% and 44% for predicting no change", "least_change_taken_as_resolved": "22%"}, "refractive index": {"bar": "missed, with an error in a change of 11%, against a bar of 3.5% and 22% for predicting no change", "least_change_taken_as_resolved": "13%"}, "mean bond length": {"bar": "missed, with an error in a change of 2.7% among films, against a bar of 2% and 22% for predicting no change", "least_change_taken_as_resolved": "4%"}, "mean coordination number": {"bar": "missed, with an error in a change of 13% (15% among films), against a bar of 10% and 69% for predicting no change", "least_change_taken_as_resolved": "17%"}}, "failed": {"Tauc gap, between like materials": "an error in a change of 29%, against a bar of 9% and 24% for predicting no change"}}, "atoms_in_the_cell": {"Ge": 7, "Se": 73, "Si": 20}, "density_g_per_cm3": 3.745, "youngs_modulus_gpa": 11.548, "mean_coordination": 2.54, "mean_bond_length_angstrom": 2.321, "formation_energy_ev_per_atom": -0.287, "static_dielectric_constant": 6.769, "refractive_index": 2.274, "tauc_gap_ev": 1.694, "bulk_modulus_gpa": 10.047, "shear_modulus_gpa": 4.413, "electronic_dielectric_constant": 5.233, "hse06_gap_between_levels_at_gamma_ev": 2.267, "failures": [], "structure_from_the_learned_potential": {"cubic_cell_side_angstrom": 14.41, "positions_angstrom": {"Ge": [[11.602, 10.887, 0.868], [8.146, 10.236, 7.25], [10.112, 2.011, 3.285], [7.49, 13.509, 8.111], [5.177, 5.939, 10.574], [10.082, 6.519, 11.397], [2.03, 10.919, 10.717]], "Se": [[9.427, 5.157, 9.566], [13.299, 13.081, 4.146], [6.133, 6.435, 8.446], [10.814, 10.169, 13.152], [13.425, 9.398, 1.365], [0.04, 12.224, 10.958], [5.944, 12.616, 13.039], [6.233, 10.078, 5.83], [9.332, 8.188, 7.547], [2.281, 13.566, 13.251], [8.344, 13.394, 5.891], [13.653, 11.071, 7.323], [7.654, 7.148, 4.149], [9.478, 14.157, 2.888], [1.899, 9.249, 9.001], [3.633, 11.594, 7.88], [6.485, 4.868, 12.216], [11.684, 2.099, 1.513], [8.723, 0.732, 9.378], [12.864, 8.449, 3.446], [4.918, 1.149, 0.874], [13.575, 1.094, 12.715], [12.332, 5.28, 7.334], [11.395, 2.128, 5.319], [3.123, 7.524, 3.185], [1.477, 0.649, 2.225], [0.24, 8.913, 4.871], [13.063, 7.776, 12.904], [5.207, 4.848, 4.991], [2.151, 12.929, 5.341], [7.119, 3.126, 10.831], [2.167, 6.327, 6.74], [8.1, 1.436, 14.003], [2.547, 2.922, 13.274], [6.355, 1.653, 6.287], [1.279, 7.347, 10.259], [5.527, 1.393, 11.366], [2.088, 9.967, 12.881], [14.145, 0.065, 7.744], [8.564, 10.971, 13.352], [7.554, 11.414, 9.234], [3.087, 3.73, 2.457], [12.138, 7.545, 10.769], [10.134, 5.139, 13.332], [8.283, 8.102, 11.179], [3.488, 4.416, 9.836], [1.6, 11.341, 1.982], [13.964, 3.617, 7.546], [9.781, 14.282, 13.463], [0.172, 5.158, 4.112], [5.226, 1.147, 4.277], [11.463, 12.973, 9.932], [13.65, 4.432, 0.237], [12.614, 13.038, 0.75], [9.781, 11.546, 6.159], [10.862, 3.171, 12.272], [8.829, 4.597, 6.321], [4.745, 8.016, 11.657], [5.398, 0.242, 7.895], [10.849, 0.434, 8.555], [6.342, 9.586, 1.771], [9.824, 10.734, 2.42], [11.048, 5.525, 3.757], [8.963, 7.552, 0.622], [14.22, 4.572, 11.188], [2.326, 2.493, 5.989], [2.039, 1.224, 10.231], [8.175, 3.392, 2.85], [4.586, 9.494, 7.388], [3.805, 12.225, 1.87], [5.722, 5.803, 1.23], [2.073, 6.439, 13.759], [4.055, 12.035, 10.155]], "Si": [[11.013, 4.337, 5.711], [14.379, 5.88, 13.052], [8.82, 5.179, 4.119], [4.305, 5.568, 3.023], [1.094, 4.42, 6.069], [3.5, 2.637, 11.235], [1.458, 6.965, 4.665], [13.482, 12.648, 8.954], [6.171, 0.268, 13.587], [0.011, 12.867, 6.127], [1.431, 1.115, 12.441], [13.101, 3.325, 12.729], [2.53, 7.892, 12.083], [3.111, 14.148, 0.889], [1.032, 13.09, 3.344], [3.934, 3.031, 4.451], [8.428, 9.781, 0.865], [8.197, 7.042, 9.168], [7.123, 7.442, 1.959], [10.833, 0.038, 1.062]]}}, "structure_relaxed_by_dft": {"cubic_cell_side_angstrom": 14.471, "positions_angstrom": {"Ge": [[11.696, 10.879, 0.895], [8.085, 10.264, 7.249], [10.189, 2.008, 3.269], [7.417, 13.548, 8.145], [5.2, 5.989, 10.69], [10.096, 6.526, 11.461], [1.996, 10.965, 10.736]], "Se": [[9.431, 5.193, 9.599], [13.379, 13.154, 4.14], [6.118, 6.5, 8.538], [10.853, 10.165, 13.246], [13.534, 9.374, 1.352], [0.04, 12.328, 10.96], [6.09, 12.707, 12.988], [6.184, 10.038, 5.824], [9.289, 8.227, 7.57], [2.311, 13.627, 13.29], [8.258, 13.443, 5.921], [13.715, 11.157, 7.335], [7.699, 7.136, 4.144], [9.546, 14.208, 2.89], [1.91, 9.29, 9.019], [3.578, 11.678, 7.922], [6.577, 4.926, 12.279], [11.772, 2.065, 1.498], [8.675, 0.644, 9.479], [12.991, 8.447, 3.453], [4.986, 1.096, 0.89], [13.662, 1.11, 12.776], [12.351, 5.224, 7.396], [11.482, 2.127, 5.307], [3.151, 7.547, 3.207], [1.531, 0.649, 2.222], [0.278, 8.956, 4.911], [13.071, 7.786, 12.952], [5.248, 4.87, 4.999], [2.178, 12.985, 5.33], [7.198, 3.206, 10.851], [2.219, 6.346, 6.783], [8.181, 1.475, 14.028], [2.569, 2.926, 13.354], [6.306, 1.72, 6.402], [1.295, 7.402, 10.303], [5.589, 1.471, 11.44], [2.025, 10.019, 12.912], [14.194, 0.097, 7.723], [8.641, 11.062, 13.494], [7.453, 11.431, 9.234], [3.128, 3.746, 2.462], [12.148, 7.544, 10.824], [10.17, 5.124, 13.394], [8.323, 8.148, 11.253], [3.49, 4.483, 9.953], [1.6, 11.389, 1.965], [14.035, 3.605, 7.55], [9.852, 14.368, 13.507], [0.198, 5.218, 4.161], [5.292, 1.177, 4.338], [11.528, 13.091, 9.954], [13.697, 4.452, 0.228], [12.679, 13.053, 0.76], [9.714, 11.615, 6.183], [10.913, 3.194, 12.297], [8.867, 4.591, 6.328], [4.756, 8.054, 11.797], [5.313, 0.218, 7.922], [10.777, 0.41, 8.542], [6.434, 9.642, 1.852], [9.956, 10.698, 2.481], [11.104, 5.528, 3.764], [8.99, 7.577, 0.599], [14.28, 4.597, 11.237], [2.358, 2.522, 6.013], [2.087, 1.251, 10.293], [8.248, 3.389, 2.829], [4.543, 9.565, 7.43], [3.818, 12.245, 1.835], [5.725, 5.87, 1.22], [2.052, 6.478, 13.813], [4.022, 12.091, 10.205]], "Si": [[11.063, 4.328, 5.725], [14.425, 5.911, 13.102], [8.871, 5.172, 4.117], [4.336, 5.589, 3.032], [1.124, 4.448, 6.104], [3.539, 2.674, 11.312], [1.501, 7.011, 4.713], [13.532, 12.751, 8.954], [6.259, 0.268, 13.647], [0.027, 12.942, 6.129], [1.462, 1.124, 12.501], [13.164, 3.341, 12.773], [2.525, 7.946, 12.14], [3.151, 14.193, 0.871], [1.056, 13.146, 3.337], [3.97, 3.047, 4.471], [8.514, 9.812, 0.91], [8.193, 7.102, 9.233], [7.16, 7.472, 1.962], [10.899, 14.471, 1.059]]}}, "run_times": ["melt and quench on a learned NEP in LAMMPS, and an anneal on PET-MAD-S 1.6, 6 runs (100 atoms): 840 to 1,318 s each on 4 vCPUs (AMD EPYC).", "r²SCAN+rVV10 relaxation in VASP, 6 runs (100 atoms): 326 to 2,002 s each on 16 vCPUs (AMD EPYC, Intel Xeon).", "r²SCAN response to a field in VASP, 4 runs (100 atoms): 1,154 to 2,774 s each on 16 vCPUs (AMD EPYC, Intel Xeon).", "r²SCAN+rVV10 force constants in VASP, 4 runs (100 atoms): 660 to 699 s each on 16 vCPUs (AMD EPYC).", "r²SCAN+rVV10 elastic constants in VASP, 6 runs (100 atoms): 725 to 2,162 s each on 16 vCPUs (AMD EPYC, Intel Xeon).", "HSE06 levels in VASP, 4 runs (100 atoms): 122 to 228 s each on 16 vCPUs (AMD EPYC).", "r²SCAN optical spectrum in VASP, 4 runs (100 atoms): 433 to 1,096 s each on 16 vCPUs (AMD EPYC, Intel Xeon)."]}